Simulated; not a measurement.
{"formula": "NaInTaCl6", "space_group": "P-31c", "property": "orbital make-up of the electronic states", "method": {"name": "r²SCAN+rVV10, with Löwdin's projections of the states", "program": "our DFT code", "known_error": "In our tests on 61 crystals, our DFT code and VASP agreed within 0.05 eV on a centre and 1 point on a share nine times in ten, but another choice of orbitals often changes a share by 10 to 60% of itself, and typically moves a centre by 0.1 eV, or by 0.3 for an early metal's d and 0.7 for a metal's p."}, "notes": ["Our DFT code projects the states on free atoms' orbitals, made orthogonal by Löwdin's method, and our own script averages over energy, so counts and shares are approximate.", "A shell's centre is the mean energy of the middle 80% of its filled states, over all its element's atoms, and its marks are the means around their 10% and 90% points. Its count includes its share of the bonds, so a formally empty shell has one too.", "Energies are from the valence-band top, and states are counted down to −17 eV. A shell may have gaps between its marks, so its centre is a mean and needn't be a level. Weight in a distant band can pull a mark far out, and the centre too.", "The shares of the highest filled and the lowest empty state are means over any states that are degenerate with them. Those within 0.3 eV can differ, since a flatter band nearby can outweigh that state.", "The rest of the states lies in shells that aren't named, such as most elements' outer s, or in no orbital, as between the atoms. Most metals' empty p shells aren't projected on, so their neighbours' counts and shares take in part of that weight.", "These states are calculated without spin–orbit coupling, which would split In 5p and Ta 5d.", "The remaining notes are on the crystal's structure and ground state.", "Without a U, the gap in r²SCAN+rVV10 of a compound with moments on an open d shell can be several times too narrow.", "The magnetic orders were compared without spin–orbit coupling, which is strong on Ta, and can change which is lowest.", "r²SCAN+rVV10 can choose the wrong magnetic order, or give one to a crystal that really has none."], "caution": "The crystal's structure or ground state is in some doubt; see the notes after the results.", "values": {"filled_shells": {"In 5s": {"electrons_per_atom": 1.9, "centre_eV": -3.49, "lower_mark_eV": -6.7, "upper_mark_eV": -1.9}, "In 5p": {"electrons_per_atom": 0.7, "centre_eV": null, "lower_mark_eV": null, "upper_mark_eV": -3.1}, "Ta 5d": {"electrons_per_atom": 3.2, "centre_eV": null, "lower_mark_eV": null, "upper_mark_eV": -0.2}, "Cl 3p": {"electrons_per_atom": 5.4, "centre_eV": -4.72, "lower_mark_eV": -6.3, "upper_mark_eV": -3.5}}, "shares_within_0.3_eV_of_the_valence_band_top_percent": {"Ta 5d": 68, "Cl 3p": 23, "In 5p": 3, "In 5s": 2, "the rest": 4}, "shares_within_0.3_eV_of_the_conduction_band_bottom_percent": {"Ta 5d": 73, "Cl 3p": 18, "In 5p": 5, "the rest": 5}, "shares_of_the_highest_filled_state_percent": {"Ta 5d": 63, "Cl 3p": 27, "In 5s": 5, "the rest": 5}, "shares_of_the_lowest_empty_state_percent": {"Ta 5d": 73, "In 5p": 11, "Cl 3p": 11, "the rest": 5}, "other_spins_edge_below_the_valence_band_top_eV": 1.54, "other_spins_edge_above_the_conduction_band_bottom_eV": 0.4, "top_and_bottom_have_opposite_spins": false}, "structure": {"cell": {"a": 6.852, "c": 12.59}, "sites": [["Na", "2c", "1/3", "2/3", 0.25], ["In", "2b", 0, 0, 0], ["Ta", "2d", "2/3", "1/3", 0.25], ["Cl", "12i", 0.0379, 0.3914, 0.6376]], "relaxed_in": "r²SCAN+rVV10", "starting_structure": "a calculated one from the Alexandria database"}, "ground_state": {"method": "r²SCAN+rVV10", "program": "our DFT code", "energy_above_hull_meV_per_atom": 99, "magnetic_order": "ferromagnetic", "kind_of_order_is_decided_in_this_method": false}, "notes_on_the_results": {"notes": ["Part of In 5p lies far down, among the s bands, which pull its lower mark down to −16.8 eV, and can pull its centre too, which comes out at −6.66 eV, so neither is given as a value.", "Part of Ta 5d lies far down, among the s bands, which pull its lower mark down to −10.1 eV, and can pull its centre too, which comes out at −4.81 eV, so neither is given as a value.", "The remaining notes are on the crystal's structure and ground state.", "The magnetic order is undecided, since the lowest states are too close to rank with confidence.", "The gap depends on the order: in r²SCAN+rVV10 and on the same k-points, another state, with opposed spins and no net moment, has a gap that is 0.23 eV wider.", "A distortion to a lower symmetry strains the crystal by up to 0.9% and shifts atoms by up to 0.03 Å, which is averaged out in the structure that is given."]}, "run_times": {"this_property": ["Our DFT code, r²SCAN+rVV10 single point with density of states (18 atoms, 75 k-points, 500-point k-mesh for the density of states, spin-polarised): 2.7 min on 16 vCPUs (Intel Xeon)."]}}